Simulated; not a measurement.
{"formula": "Sr2P4O12·6H2O", "space_group": "P-1", "property": "electric field gradients and quadrupole couplings", "method": {"name": "r²SCAN", "program": "dft", "known_error": "In our tests on 74 crystals, 83 quadrupole couplings of various elements lay typically 10% from the measured ones, and within 25% four times in five, though small ones can be far off."}, "notes": ["The gradients are for atoms at rest. Vzz is the tensor's principal value of largest size. A coupling is the size of eQVzz/h, for the isotope's tabulated quadrupole moment Q (Stone, IAEA, INDC(NDS)-0833, 2021). A site's number counts its element's sites in the structure's order.", "Our tests had no ²H. Where water or a CH₃, NH₃ or NH₄ group turns, a measured coupling is an average, and can be far smaller.", "The remaining notes are on the crystal's structure and ground state.", "The gap in r²SCAN is typically 20 to 30% too narrow, by our tests."], "caution": "Some of these results are doubtful; see the notes after them.", "values": {"sites": {"Sr": {"Vzz_1e21_V_per_m2": 2.6, "asymmetry": 0.12, "isotope": "87Sr", "quadrupole_coupling_size_MHz": 19.1, "highest_NQR_line_MHz": 3.19}, "H1": {"Vzz_1e21_V_per_m2": 3.46, "asymmetry": 0.12, "isotope": "2H", "quadrupole_coupling_size_MHz": 0.239, "highest_NQR_line_MHz": 0.186}, "H2": {"Vzz_1e21_V_per_m2": 3.39, "asymmetry": 0.1, "isotope": "2H", "quadrupole_coupling_size_MHz": 0.234, "highest_NQR_line_MHz": 0.182}, "H3": {"Vzz_1e21_V_per_m2": 3.64, "asymmetry": 0.11, "isotope": "2H", "quadrupole_coupling_size_MHz": 0.251, "highest_NQR_line_MHz": 0.196}, "H4": {"Vzz_1e21_V_per_m2": 4.02, "asymmetry": 0.09, "isotope": "2H", "quadrupole_coupling_size_MHz": 0.278, "highest_NQR_line_MHz": 0.215}, "H5": {"Vzz_1e21_V_per_m2": 3.34, "asymmetry": 0.12, "isotope": "2H", "quadrupole_coupling_size_MHz": 0.231, "highest_NQR_line_MHz": 0.18}, "H6": {"Vzz_1e21_V_per_m2": 3.39, "asymmetry": 0.12, "isotope": "2H", "quadrupole_coupling_size_MHz": 0.234, "highest_NQR_line_MHz": 0.183}, "P1": {"Vzz_1e21_V_per_m2": -8.16, "asymmetry": 0.63}, "P2": {"Vzz_1e21_V_per_m2": -7.92, "asymmetry": 0.54}, "O1": {"Vzz_1e21_V_per_m2": 8.38, "asymmetry": 0.08, "Vzz_axis": "towards a neighbouring P", "isotope": "17O", "quadrupole_coupling_size_MHz": 5.19, "highest_NQR_line_MHz": 1.55}, "O2": {"Vzz_1e21_V_per_m2": 8.15, "asymmetry": 0.26, "Vzz_axis": "towards a neighbouring P", "isotope": "17O", "quadrupole_coupling_size_MHz": 5.04, "highest_NQR_line_MHz": 1.49}, "O3": {"Vzz_1e21_V_per_m2": 13.2, "asymmetry": 0.39, "Vzz_axis": "at 26° to its shortest bond (to P)", "isotope": "17O", "quadrupole_coupling_size_MHz": 8.16, "highest_NQR_line_MHz": 2.38}, "O4": {"Vzz_1e21_V_per_m2": -12.9, "asymmetry": 0.91, "Vzz_axis": "at 89° to the line to its nearest atom, an H", "isotope": "17O", "quadrupole_coupling_size_MHz": 7.99, "highest_NQR_line_MHz": 2.15}, "O5": {"Vzz_1e21_V_per_m2": 8.1, "asymmetry": 0.04, "Vzz_axis": "towards a neighbouring P", "isotope": "17O", "quadrupole_coupling_size_MHz": 5.01, "highest_NQR_line_MHz": 1.5}, "O6": {"Vzz_1e21_V_per_m2": -12.5, "asymmetry": 0.85, "Vzz_axis": "at 89° to the line to its nearest atom, an H", "isotope": "17O", "quadrupole_coupling_size_MHz": 7.76, "highest_NQR_line_MHz": 2.1}, "O7": {"Vzz_1e21_V_per_m2": -13.1, "asymmetry": 0.86, "Vzz_axis": "at 89° to the line to its nearest atom, an H", "isotope": "17O", "quadrupole_coupling_size_MHz": 8.08, "highest_NQR_line_MHz": 2.19}, "O8": {"Vzz_1e21_V_per_m2": 12.9, "asymmetry": 0.43, "Vzz_axis": "at 24° to its shortest bond (to P)", "isotope": "17O", "quadrupole_coupling_size_MHz": 7.98, "highest_NQR_line_MHz": 2.31}, "O9": {"Vzz_1e21_V_per_m2": 8.04, "asymmetry": 0.34, "Vzz_axis": "towards a neighbouring P", "isotope": "17O", "quadrupole_coupling_size_MHz": 4.98, "highest_NQR_line_MHz": 1.46}}}, "structure": {"cell": {"a": 6.617, "b": 7.335, "c": 8.576, "alpha": 102.08, "beta": 109.91, "gamma": 95.35}, "sites": [["Sr", "2i", 0.096, 0.254, 0.1912], ["H", "2i", 0.2306, 0.5108, 0.7407], ["H", "2i", 0.2517, 0.4665, 0.9129], ["H", "2i", 0.2823, 0.1442, 0.8972], ["H", "2i", 0.341, 0.3264, 0.5717], ["H", "2i", 0.3433, 0.5317, 0.5556], ["H", "2i", 0.4772, 0.2959, 0.0415], ["P", "2i", 0.2593, 0.8035, 0.2609], ["P", "2i", 0.3434, 0.9076, 0.6263], ["O", "2i", 0.1393, 0.8973, 0.1275], ["O", "2i", 0.1949, 0.9171, 0.7228], ["O", "2i", 0.2016, 0.8872, 0.4274], ["O", "2i", 0.2442, 0.4127, 0.5332], ["O", "2i", 0.2356, 0.595, 0.2239], ["O", "2i", 0.2425, 0.5714, 0.8575], ["O", "2i", 0.3177, 0.2592, 0.9896], ["O", "2i", 0.4813, 0.1192, 0.6756], ["O", "2i", 0.4946, 0.7677, 0.6385]], "relaxed_in": "r²SCAN", "starting_structure": "a calculated one from the Materials Project"}, "ground_state": {"method": "r²SCAN", "program": "dft", "energy_above_hull_meV_per_atom": 25, "magnetic_order": "none"}, "notes_on_the_results": {"notes": ["By Löwdin's projections, O3's p orbital along the axis of Vzz holds 1.47 electrons, and the two across it 1.80 each on average; O4's p orbital along the axis of Vzz holds 1.88 electrons, and the two across it 1.57 each on average; O7's p orbital along the axis of Vzz holds 1.90 electrons, and the two across it 1.57 each on average. These counts move charge from anions to cations, so they compare only between sites with like neighbours, and to about 0.03 electron. In our tests such counts followed large changes of a gradient, but not always those of about 10%.", "Where the asymmetry is near 1, Vzz's sign and axis say little.", "The remaining notes are on the crystal's structure and ground state.", "The crystal lies 25 meV per atom above another structure of this formula, one built by analogy with a form of CaH₆P₂O₉, in space group P-1 too but with its atoms arranged differently."]}, "run_times": {"this_property": ["r²SCAN single point with electric field gradients (36 atoms, 112 k-points): 16 s on 16 vCPUs (AMD EPYC).", "r²SCAN single point (36 atoms, 112 k-points): 33 s on 16 vCPUs (AMD EPYC).", "Together these used 13 vCPU-minutes."]}}